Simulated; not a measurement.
{"formula": "MgSn2O5", "space_group": "Cmcm", "property": "point defect", "of": {"defect": "O vacancy", "site": ["O", "8f", 0, 0.0516, 0.1151]}, "method": {"name": "HSE06 supercell at one k-point, with the atoms held where r²SCAN left them after a search in PBEsol, and corrected for its size", "program": "VASP 6.6.1, with our DFT code for the band gap and the permittivities, and pydefect 0.10.1 for the correction", "known_error": "Seven anion vacancies' levels were 0.5 eV from measured ones on average."}, "notes": ["VASP then ran HSE06 on three of the defect's structures and on the perfect cell, with the atoms held. Those are the states that were stable in r²SCAN or might become so, and the hybrid hasn't tested any other charge. The valence-band top is the perfect cell's highest level, moved by r²SCAN's step from its k-point to the true top, and the gap of 3.6 eV is HSE06's by our DFT code. These values leave out spin–orbit coupling, which hardly changes the ground state's gap.", "The remaining notes are on the crystal's structure and ground state.", "The gap in r²SCAN is typically 20 to 30% too narrow, by our tests."], "caution": "Some of these results are doubtful; see the notes after them.", "values": {"host_band_gap_eV": 3.6, "stable_charges": [2, 1, 0], "further_charges_may_be_stable": true, "transition_levels": [{"charges": "+2/+1", "above_valence_band_eV": 2.56, "below_conduction_band_eV": 1.04}, {"charges": "+1/0", "above_valence_band_eV": 2.65, "below_conduction_band_eV": 0.95}]}, "structure": {"cell": {"a": 3.941, "b": 10.319, "c": 10.214}, "sites": [["Mg", "4c", 0, 0.1877, 0.25], ["Sn", "8f", 0, 0.1356, 0.5666], ["O", "4c", 0, 0.7745, 0.25], ["O", "8f", 0, 0.0516, 0.1151], ["O", "8f", 0, 0.3059, 0.0642]], "relaxed_in": "r²SCAN", "starting_structure": "a calculated one from the Materials Project"}, "ground_state": {"method": "r²SCAN", "program": "our DFT code", "energy_above_hull_meV_per_atom": 57, "magnetic_order": "none"}, "notes_on_the_results": {"notes": ["Charges from +2 to 0 were calculated, in a supercell of 80 atoms whose images lie 10.2 Å apart. There, at one mean-value k-point, away from Γ, VASP relaxed eight defect structures with PBEsol, and then, with r²SCAN, the best at each charge that the defect held. A relaxation stops, often at its first step in the second functional, once it is predicted to gain under 4 meV more in the first or 8 meV in the second, and that gain is counted. One that runs out of steps may have up to 50 meV left. The size correction (after Kumagai and Oba) uses a static permittivity of 8.1 to 10.8 by axis. Of three sites it is on the one that is lowest at a charge of +2, by 0.49 and 0.53 eV in PBEsol. Its other charges were started only there, and on another site its levels may differ.", "As the Fermi level rises through the gap, the defect's charge goes from +2 to +1, then 0. (+2/+1) lies 2.56 eV above the valence-band top and 1.04 eV below the conduction-band bottom. (+1/0) lies 2.65 eV above the valence-band top and 0.95 eV below the conduction-band bottom. No negative state was found to be stable in the gap.", "Counting from the valence-band top, the study from r²SCAN's energies, in the same gap, has (+2/+1) at 2.39 eV; (+1/0) at 2.57 eV.", "At a charge of +2, its nearest Mg (at first 1.97 Å away) moves about 0.25 Å outwards, and its 2 nearest Sn (at first 1.99 to 2.05 Å away) move about 0.25 Å outwards. At a charge of +1, with one unpaired electron and 60% of the atoms' spin on one Sn and one O, its nearest Mg (at first 1.97 Å away) moves about 0.2 Å outwards, and its 2 nearest Sn (at first 1.99 to 2.05 Å away) move by up to 0.2 Å outwards. At a charge of 0, its nearest Mg (at first 1.97 Å away) moves about 0.1 Å outwards, and its 2 nearest Sn (at first 1.99 to 2.05 Å away) move by up to 0.1 Å outwards and 0.3 Å inwards.", "No run was made at a negative charge, since the search stops where PBEsol shows no level of the defect's own for more electrons, so such a state isn't ruled out.", "The charge +1 is stable by only 0.04 eV, which is within this method's error, so it may not be stable at all. HSE06 often makes so wide a gap too narrow, by a few tenths of an eV or, in the widest, by over 2 eV, so levels may lie further from one edge or both than is given, and one just inside the true gap may be missed."]}, "run_times": {"this_property": ["Our DFT code, r²SCAN single point (16 atoms, 48 k-points): 13 s on 4 vCPUs (Intel Xeon Platinum 8488C).", "Our DFT code, HSE06 single point with band energies (16 atoms, 81 k-points, bands at 3 k-points): 86 s on 16 vCPUs (AMD EPYC).", "Our DFT code, r²SCAN single point with band energies (16 atoms, 96 k-points, bands at 4 k-points): 8 s on 4 vCPUs (Intel Xeon 6975P-C).", "Our DFT code, r²SCAN DFPT Γ-point phonons, permittivity and Born charges with their ground state (16 atoms, 80 k-points, further k-points of its own for the field's response): 88 s on 4 vCPUs (Intel Xeon 6975P-C).", "pydefect, finite-size charge corrections, 10 runs: 2 to 3 s each on 4 vCPUs, summing to 22 s.", "Its runs, timed or not, include those on the perfect crystal, and the semilocal search for the defect's structures."]}}